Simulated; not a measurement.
{"formula": "FeSb3(PO4)6", "space_group": "R3", "property": "dielectric response", "method": {"name": "r²SCAN+U (U = 2.5 eV on Fe) finite displacements for the vibrations and the Born charges, by forces and Berry phases, and HSE06 perturbation theory for the electronic permittivity, at 0 K, in its magnetic order", "program": "dft", "known_error": "In our tests of this method on magnetic insulators in which HSE06 gave a value, most of them with a U, the electronic permittivity was typically 5% from the measured one (12 crystals, whose mean errors reached 10%), and the static one typically 7% (15, many measured at room temperature, whose mean errors reached 21%)."}, "notes": ["Perturbation theory here doesn't take r²SCAN with spin, so the electronic permittivity is HSE06's, on the same structure.", "The indices and the reflectance, at normal incidence, hold well below the gap and above the vibrations, and the polarisability is by Clausius and Mossotti's relation. A single permittivity is a mean over directions, and the single index and the reflectance follow from the mean electronic permittivity. The principal indices are listed lowest first, and the birefringence is their spread.", "Tensors have x along a and y in the plane of a and b, and a Born tensor is that of the atom at its site's listed position, with a row for each direction of the field. An element's sites are numbered in the structure's order.", "The listed frequencies are harmonic, at Γ and transverse, with each degenerate set given once. Stability away from Γ wasn't calculated.", "The static permittivity is for a cell that keeps its shape, so it leaves out any part from a piezoelectric strain.", "The values leave out spin–orbit coupling.", "The remaining notes are on the crystal's structure and ground state.", "In our tests on oxides, the gap in r²SCAN with a U missed measured ones by 0.5 eV on average, and was about as often too wide as too narrow.", "r²SCAN+U can choose the wrong magnetic order, or give one to a crystal that really has none."], "caution": "The crystal's structure or ground state is in some doubt; see the notes after the results.", "structure": {"cell": {"a": 8.322, "c": 22.278}, "sites": [["Fe", "3a", 0, 0, 0.0038], ["Sb", "3a", 0, 0, 0.2145], ["Sb", "3a", 0, 0, 0.5002], ["Sb", "3a", 0, 0, 0.7094], ["P", "9b", 0.0027, 0.2859, 0.1059], ["P", "9b", -0.002, 0.7128, 0.6087], ["O", "9b", 0.0808, 0.2189, 0.7601], ["O", "9b", 0.0805, 0.2206, 0.0576], ["O", "9b", -0.007, 0.8014, 0.5484], ["O", "9b", -0.0236, 0.8061, 0.2691], ["O", "9b", 0.1445, 0.46, 0.8337], ["O", "9b", 0.1991, 0.7534, 0.3251], ["O", "9b", 0.1898, 0.7521, 0.6222], ["O", "9b", 0.1297, 0.4972, 0.1153]], "relaxed_in": "r²SCAN+U (U = 2.5 eV on Fe)", "starting_structure": "a calculated one from the Materials Project"}, "values": {"static_permittivity": 6.68, "electronic_permittivity": 2.77, "ionic_permittivity": 3.92, "refractive_index": 1.66, "principal_refractive_indices": [1.655, 1.668, 1.668], "birefringence": 0.013, "reflectance_below_the_gap": 0.062, "electronic_polarisability_Å3_per_formula_unit": 39.4, "static_permittivity_tensor": [[6.67, 0, 0], [0, 6.67, 0], [0, 0, 6.71]], "electronic_permittivity_tensor": [[2.78, 0, 0], [0, 2.78, 0], [0, 0, 2.74]], "born_charges_e": [{"site": "Fe", "mean": 3.97, "tensor": [[4.01, -0.49, 0], [0.49, 4.01, 0], [0, 0, 3.9]]}, {"site": "Sb1", "mean": 5.18, "tensor": [[5.13, -0.3, 0], [0.3, 5.13, 0], [0, 0, 5.27]]}, {"site": "Sb2", "mean": 5.2, "tensor": [[5.17, -0.45, 0], [0.45, 5.17, 0], [0, 0, 5.24]]}, {"site": "Sb3", "mean": 5.06, "tensor": [[5.13, -0.53, 0], [0.53, 5.13, 0], [0, 0, 4.94]]}, {"site": "P1", "mean": 3.97, "tensor": [[3.91, 0.34, 0.43], [-0.82, 4.11, -0.09], [0.44, 0.79, 3.9]]}, {"site": "P2", "mean": 3.97, "tensor": [[3.96, 0.42, 0.43], [-0.85, 4.02, -0.1], [0.5, 0.86, 3.93]]}, {"site": "O1", "mean": -1.85, "tensor": [[-1.5, 0.69, 0.32], [0.98, -2.7, -0.64], [0.58, -0.87, -1.33]]}, {"site": "O2", "mean": -1.69, "tensor": [[-1.43, 0.35, 0.45], [0.53, -1.69, -0.8], [0.54, -0.73, -1.96]]}, {"site": "O3", "mean": -1.85, "tensor": [[-1.28, 0.37, -0.62], [0.47, -1.82, 1.03], [-0.58, 0.71, -2.44]]}, {"site": "O4", "mean": -1.82, "tensor": [[-2.01, 0.97, -0.37], [1.09, -2.11, 0.54], [-0.6, 0.77, -1.33]]}, {"site": "O5", "mean": -1.82, "tensor": [[-1.32, -0.47, -0.59], [-0.44, -1.7, -1.0], [-0.45, -0.77, -2.45]]}, {"site": "O6", "mean": -1.76, "tensor": [[-2.04, -0.37, -0.95], [-0.18, -1.2, -0.11], [-0.91, -0.21, -2.04]]}, {"site": "O7", "mean": -1.79, "tensor": [[-2.9, 0.06, -0.78], [0.29, -1.1, 0.11], [-1.01, -0.01, -1.38]]}, {"site": "O8", "mean": -1.83, "tensor": [[-1.16, -0.57, -0.28], [-0.45, -2.98, -0.62], [-0.33, -0.93, -1.36]]}], "infrared_active_frequencies_cm-1": [76, 108, 123, 129, 139, 153, 155, 164, 167, 180, 185, 196, 203, 216, 218, 242, 247, 248, 256, 261, 270, 297, 304, 306, 322, 327, 353, 355, 375, 378, 401, 415, 428, 431, 447, 447, 449, 453, 539, 551, 557, 557, 577, 580, 598, 598, 613, 629, 650, 662, 944, 982, 991, 999, 1016, 1034, 1051, 1061, 1064, 1077, 1149, 1158, 1163, 1166, 1186, 1281], "permittivity_that_each_adds": [0.01, 0.03, 0.01, 0.01, 0.0, 0.0, 0.01, 0.14, 0.09, 0.02, 0.02, 0.0, 0.35, 0.03, 0.02, 0.27, 0.1, 0.45, 0.1, 0.0, 0.13, 0.04, 0.02, 0.15, 0.05, 0.03, 0.5, 0.0, 0.18, 0.01, 0.12, 0.0, 0.02, 0.0, 0.02, 0.0, 0.01, 0.02, 0.02, 0.01, 0.0, 0.0, 0.0, 0.05, 0.0, 0.01, 0.04, 0.0, 0.01, 0.0, 0.01, 0.1, 0.15, 0.05, 0.21, 0.01, 0.02, 0.03, 0.03, 0.01, 0.02, 0.05, 0.1, 0.01, 0.0, 0.0], "other_optical_frequencies_cm-1": [], "highest_polar_longitudinal_frequency_cm-1": 1284}, "ground_state": {"method": "r²SCAN+U", "program": "dft", "energy_above_hull_meV_per_atom": 0, "magnetic_order": "ferromagnetic", "kind_of_order_is_decided_in_this_method": false}, "notes_on_the_results": {"notes": ["Of the 3.92 that the ions add to the mean permittivity, 0.50 comes from the vibration at 353 cm⁻¹ (kinetic energy 71% O and 21% Sb), 0.45 from that at 248 cm⁻¹ (82% O) and 0.35 from that at 203 cm⁻¹ (81% O and 11% Sb). The lowest vibration that adds 0.1 or more is at 164 cm⁻¹ (60% O, 25% P and 14% Sb), and adds 0.14. The polar vibrations' mean frequency, weighted by what each adds and taken over inverse squares, is 288 cm⁻¹. That leaves out those under 164 cm⁻¹, which together add only 0.06.", "The lowest optical vibration's kinetic energy is 86% O, and the highest one's 62% O and 38% P.", "For comparison, the crystal was relaxed again and calculated wholly in PBEsol, with a U of 3.5 eV on Fe. Its volume there is 0.8% larger. Its gap on the k-mesh is then 2.68 eV. That gives a mean electronic permittivity of 3.19 and a static one of 7.61, with the lowest vibration at 74 cm⁻¹. That relaxation, and any run in PBEsol with phonons or Berry phases, count in this record's times, but not in its values.", "The remaining notes are on the crystal's structure and ground state.", "The crystal's relaxation moved far from the starting structure.", "The magnetic order is undecided, since the lowest states are too close to rank with confidence. The spins lie 8.3 Å or more apart and hardly couple, so they would be paramagnetic at all but the lowest temperatures."]}, "run_times": {"this_property": ["r²SCAN+U finite-difference Γ-point phonons with their ground state (34 atoms, 25 k-points, spin-polarised): 29 min on 16 vCPUs (AMD EPYC).", "r²SCAN+U single point with Berry-phase polarisation, 33 runs (34 atoms, 3×3×3 k-mesh, spin-polarised): 59 s to 2.9 min each on 16 vCPUs (AMD EPYC), summing to 66 min.", "r²SCAN+U single point with Berry-phase polarisation, 36 runs (34 atoms, 3×3×3 k-mesh, spin-polarised): 3.6 to 16 min each on 4 vCPUs, summing to 4.3 h.", "HSE06 single point (34 atoms, 9 k-points, spin-polarised): 54 s on 16 vCPUs (AMD EPYC).", "HSE06 DFPT permittivity and Born charges with their ground state (34 atoms, 9 k-points, spin-polarised): 10 min on 32 vCPUs (AMD EPYC).", "PBEsol+U single point, 2 runs (34 atoms, spin-polarised): 53 s (25 k-points) and 88 s (98 k-points) on 4 vCPUs (Intel Xeon).", "PBEsol+U relaxation (34 atoms, 25 k-points, spin-polarised, 8 steps): 40 s on 4 vCPUs (Intel Xeon 6975P-C).", "PBEsol+U single point with band energies (34 atoms, 98 k-points, bands at 45 k-points, spin-polarised): 98 s on 4 vCPUs (Intel Xeon 6975P-C).", "PBEsol+U single point with band energies (34 atoms, 98 k-points, bands at 35 k-points, spin-polarised): 28 s on 16 vCPUs (AMD EPYC).", "PBEsol+U DFPT Γ-point phonons, permittivity and Born charges with their ground state (34 atoms, 50 k-points, 72-point k-mesh for the field's response in a reduced basis, spin-polarised): 82 min on 16 vCPUs (AMD EPYC).", "Together these used 71 vCPU-hours."]}}